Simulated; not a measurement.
{"formula": "Nb2PtSe6", "space_group": "C2/m", "property": "band gap", "method": {"name": "HSE06, without phonons or spin–orbit coupling", "program": "dft", "known_error": "In our tests HSE06 left no gap in two magnets that are measured to have one of about 1 eV or more."}, "notes": ["The calculation keeps the crystal's symmetry, so it could miss a gap that needs orbitals or charges to order, or atoms to pair.", "Spin–orbit coupling, which is left out, can open a gap in a partly filled 4d or 5d shell.", "An atomic sphere holds only a third to three quarters of a 4d or 5d ion's spin."], "caution": "Some of these results are doubtful; see the notes after them.", "structure": {"cell": {"a": 13.442, "b": 3.565, "c": 8.681, "beta": 105.68}, "sites": [["Pt", "2a", 0, 0, 0], ["Nb", "4i", 0.3165, 0, 0.6427], ["Se", "4i", 0.0337, 0, 0.3], ["Se", "4i", 0.3206, 0, 0.3471], ["Se", "4i", 0.3642, 0, 0.9622]], "relaxed_in": "r²SCAN+rVV10", "starting_structure": "a calculated one from the Alexandria database"}, "values": {"band_gap_eV": 0.0, "sizes_of_the_largest_moments_within_atomic_spheres_μB": {"Nb": 0.56}}, "ground_state": {"method": "r²SCAN+rVV10", "program": "dft", "energy_above_hull_meV_per_atom": 78, "band_gap_eV": 0.0, "band_gap_with_spin_orbit_eV": 0.0, "magnetic_order": "antiferromagnetic"}, "notes_on_the_results": {"notes": ["HSE06's state is the lower of two that were found with the d or f orbitals filled differently, by 6 meV per atom.", "The remaining notes are on the crystal's structure and ground state.", "Another structure of this formula, one from OQMD in space group C2/m too but with its atoms arranged differently, lies 72 meV per atom below the crystal.", "DFT often gives a metal weak moments that the real one lacks, so this one's may not be real.", "In its magnetic order, a distortion shifts atoms by up to 0.02 Å, which is averaged out in the structure that is given."]}, "run_times": {"this_property": ["HSE06 single point with band energies (18 atoms, 48 k-points, bands at 14 k-points, spin-polarised): 3.0 min on 32 vCPUs (Intel Xeon).", "PBEsol+U single point, 6 runs (18 atoms, 8 k-points, spin-polarised): 28 s to 2.3 min each on 4 vCPUs (Intel Xeon), summing to 5.3 min.", "PBEsol+U search for the lowest filling of the orbitals (18 atoms, 8 k-points, spin-polarised, light settings): 8.6 min on 16 vCPUs (Intel Xeon).", "PBEsol+U single point (18 atoms, 8 k-points, spin-polarised): 71 s on 4 vCPUs (Intel Xeon).", "HSE06 single point with band energies (18 atoms, 48 k-points, bands at 14 k-points, spin-polarised): 33 min on 32 vCPUs (Intel Xeon).", "Together these used 22 vCPU-hours."]}}